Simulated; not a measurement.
{"formula": "Ca2[B3O4(OH)4]Cl", "space_group": "P2_1/c", "property": "Bader charges", "method": {"name": "r²SCAN, with Bader's analysis of the density", "program": "our DFT code", "known_error": "In our tests on over 100 crystals, our DFT code's and VASP's mean charges of an element differed by 0.01 e in the median, and by about 0.3 e at most, in perchlorates, where our DFT code's match a calculation with all the electrons."}, "notes": ["Sites are numbered by element in the order of the structure's list, and are given only where an element's atoms differ by 0.05 e or more.", "A Bader charge is not an oxidation state: in a salt it's usually smaller, and in an alloy it also counts how the atoms share the space.", "Our own script averages the atoms' charges, and gives any maximum of the density on a bond between two like atoms of a non-metal or metalloid to those atoms.", "The remaining notes are on the crystal's structure and ground state.", "The gap in r²SCAN is typically 20 to 30% too narrow, by our tests."], "structure": {"cell": {"a": 7.947, "b": 7.238, "c": 12.554, "beta": 93.71}, "sites": [["Ca", "4e", 0.0175, 0.1424, 0.2013], ["Ca", "4e", 0.4079, 0.6585, 0.7381], ["H", "4e", 0.1563, 0.2087, 0.9065], ["H", "4e", 0.2691, 0.5432, 0.5311], ["H", "4e", 0.3264, 0.2242, 0.116], ["H", "4e", 0.4507, 0.0704, 0.4184], ["B", "4e", 0.1004, 0.7272, 0.5859], ["B", "4e", 0.1701, 0.5872, 0.9285], ["B", "4e", 0.2964, 0.001, 0.6098], ["O", "4e", 0.0559, 0.1703, 0.8652], ["O", "4e", 0.0719, 0.7207, 0.9749], ["O", "4e", 0.1617, 0.5743, 0.8213], ["O", "4e", 0.1775, 0.6255, 0.1527], ["O", "4e", 0.2109, 0.5588, 0.5964], ["O", "4e", 0.2762, 0.0225, 0.4935], ["O", "4e", 0.2825, 0.1839, 0.6627], ["O", "4e", 0.4719, 0.5721, 0.1393], ["Cl", "4e", 0.3965, 0.5625, 0.3855]], "relaxed_in": "r²SCAN", "starting_structure": "a calculated one from the Materials Project"}, "values": {"mean_charges_e": {"Ca": 1.65, "H": 0.61, "B": 2.43, "O": -1.53, "Cl": -0.79}, "charges_of_unlike_sites_e": {"H1": 0.61, "H2": 0.61, "H3": 0.58, "H4": 0.63, "O1": -1.42, "O2": -1.64, "O3": -1.6, "O4": -1.63, "O5": -1.43, "O6": -1.63, "O7": -1.41, "O8": -1.46}, "mean_basin_volumes_Å3": {"Ca": 11.8, "H": 2.1, "B": 1.3, "O": 14.4, "Cl": 28.8}}, "ground_state": {"method": "r²SCAN", "program": "our DFT code", "energy_above_hull_meV_per_atom": 0, "magnetic_order": "none"}, "run_times": {"this_property": ["Our DFT code, r²SCAN single point with Bader charges (72 atoms, 60 k-points): 68 s on 16 vCPUs (Intel Xeon)."]}}